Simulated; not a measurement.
{"formula": "C3H8ON2", "space_group": "Fdd2", "property": "infrared spectrum", "method": {"name": "r²SCAN+rVV10, from the harmonic vibrations at Γ and the Born charges, with the response to a field in r²SCAN", "program": "dft", "known_error": "In our tests of r²SCAN on 200 measured infrared and Raman lines of 41 crystals, half of the frequencies were within 1.6% and nine in ten within 7%, soft ones worst, but no intensity was compared with a measurement."}, "notes": ["By symmetry, the optical modes are 20A2, seen in Raman spectra alone; and 19A1 + 21B1 + 21B2, seen in both Raman and infrared spectra.", "The lines are at their harmonic, transverse frequencies. Stability away from Γ wasn't calculated. Only some are described one by one, mostly the strongest. Intensities are areas, averaged over directions and for a mole of the formula as it's written. A relative one has the largest as 100, and is null where symmetry forbids the line. Brackets give the direction of the field that is absorbed. Only the main shares of the kinetic energy are given. A line with no motion named may still stretch bonds.", "Harmonic stretches of bonds to H lie several per cent above the real ones.", "The remaining notes are on the crystal's structure and ground state.", "In a crystal of molecules, the gap in r²SCAN+rVV10 was typically 35 to 45% narrower than by G₀W₀ in our tests."], "caution": "Some of these results are doubtful; see the notes after them.", "values": {"infrared_active_lines": 61, "strongest_line_cm-1": 3429, "its_intensity_km_per_mol": 1516, "total_intensity_km_per_mol": 4532, "highest_polar_longitudinal_frequency_cm-1": 3469, "lines": [{"frequency_cm-1": 31, "symmetry": "A2", "relative_intensity": null, "raman_active": true, "kinetic_energy": "C 40%, N 32%, O 19%", "motion": "shifts C₃H₈ON₂ groups"}, {"frequency_cm-1": 672, "symmetry": "B1 (∥ a)", "relative_intensity": 6, "raman_active": true, "kinetic_energy": "H 40%, N 39%, O 16%", "motion": "bends C₃H₈ON₂ groups"}, {"frequency_cm-1": 716, "symmetry": "B2 (∥ b)", "relative_intensity": 6, "raman_active": true, "kinetic_energy": "C 33%, H 32%, N 25%", "motion": "bends C₃H₈ON₂ groups"}, {"frequency_cm-1": 722, "symmetry": "B1 (∥ a)", "relative_intensity": 9, "raman_active": true, "kinetic_energy": "C 36%, H 33%, N 22%", "motion": "bends C₃H₈ON₂ groups"}, {"frequency_cm-1": 1295, "symmetry": "B1 (∥ a)", "relative_intensity": 13, "raman_active": true, "kinetic_energy": "H 50%, C 44%", "motion": "bends C₃H₈ON₂ groups"}, {"frequency_cm-1": 1614, "symmetry": "B2 (∥ b)", "relative_intensity": 13, "raman_active": true, "kinetic_energy": "H 43%, N 29%, C 27%"}, {"frequency_cm-1": 1626, "symmetry": "B1 (∥ a)", "relative_intensity": 28, "raman_active": true, "kinetic_energy": "H 42%, N 30%, C 28%"}, {"frequency_cm-1": 1639, "symmetry": "A1 (∥ c)", "relative_intensity": 63, "raman_active": true, "kinetic_energy": "C 61%, H 18%, O 16%", "motion": "stretches C–O"}, {"frequency_cm-1": 3000, "symmetry": "B2 (∥ b)", "relative_intensity": 7, "raman_active": true, "kinetic_energy": "H 96%", "motion": "stretches C–H"}, {"frequency_cm-1": 3429, "symmetry": "A1 (∥ c)", "relative_intensity": 100, "raman_active": true, "kinetic_energy": "H 93%", "motion": "stretches N–H"}], "all_absorbing_lines_cm-1": [75, 77, 79, 100, 105, 114, 116, 118, 141, 144, 146, 171, 208, 248, 351, 352, 515, 619, 667, 672, 716, 722, 790, 793, 949, 1056, 1059, 1150, 1155, 1159, 1162, 1163, 1196, 1209, 1292, 1295, 1437, 1440, 1446, 1463, 1465, 1472, 1498, 1510, 1512, 1569, 1614, 1626, 1639, 3000, 3000, 3001, 3072, 3074, 3078, 3113, 3113, 3114, 3414, 3414, 3429], "their_relative_intensities": [0, 0, 0, 0, 0, 0, 0, 0, 1, 0, 0, 2, 0, 1, 2, 1, 2, 4, 5, 6, 6, 9, 1, 1, 1, 0, 1, 1, 0, 0, 0, 0, 3, 0, 6, 13, 2, 0, 0, 1, 4, 0, 0, 1, 2, 2, 13, 28, 63, 7, 2, 1, 0, 3, 0, 0, 3, 0, 0, 1, 100]}, "structure": {"cell": {"a": 11.108, "b": 18.712, "c": 4.535}, "sites": [["C", "8a", 0, 0, 0], ["C", "16b", 0.0701, 0.1755, 0.2701], ["H", "16b", -0.0005, 0.1639, 0.4302], ["H", "16b", 0.0288, 0.2025, 0.0825], ["H", "16b", 0.0807, 0.4698, 0.8811], ["H", "16b", 0.1083, 0.1248, 0.1943], ["O", "8a", 0, 0, 0.7248], ["N", "16b", 0.0911, 0.4709, 0.6584]], "relaxed_in": "r²SCAN+rVV10", "starting_structure": "a measured one from the Crystallography Open Database"}, "ground_state": {"method": "r²SCAN+rVV10", "program": "dft", "energy_above_hull_meV_per_atom": 96, "magnetic_order": "none"}, "notes_on_the_results": {"notes": ["The Born charges, as means over directions and each element's atoms, are 0.91 for C, 0.11 for H, −1.37 for O and −1.12 for N.", "The lowest vibration at Γ, at 31 cm⁻¹, is too near zero to tell whether the crystal would distort.", "The stiffness against its softest strain is too small, or too uncertain, to tell whether the structure is mechanically stable.", "The remaining notes are on the crystal's structure and ground state.", "Its volume ends 8% smaller than in the measured structure from which it began. The calculation leaves out thermal and zero-point expansion.", "Another structure of this formula, one from the Materials Project in space group P2_1/c, made of separate C₃H₈ON₂ molecules whose atoms are bonded differently, lies 8 meV per atom below the crystal."]}, "run_times": {"this_property": ["r²SCAN+rVV10 finite-difference Γ-point phonons with their ground state (28 atoms, 48 k-points): 8.6 min on 16 vCPUs (AMD EPYC).", "r²SCAN DFPT permittivity and Born charges with their ground state (28 atoms, 48 k-points): 30 s on 16 vCPUs (AMD EPYC).", "Together these used 2.4 vCPU-hours."]}}